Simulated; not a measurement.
{"formula": "BaSrAgBi", "space_group": "F-43m", "property": "infrared spectrum", "method": {"name": "r²SCAN+rVV10, from the harmonic vibrations at Γ and the Born charges, with the response to a field in r²SCAN", "program": "dft", "known_error": "In our tests of r²SCAN on 200 measured infrared and Raman lines of 41 crystals, half of the frequencies were within 1.6% and nine in ten within 7%, soft ones worst, but no intensity was compared with a measurement."}, "notes": ["By symmetry, the optical modes are 3T2, seen in both Raman and infrared spectra.", "Only a few kinds of bond are examined in naming a mode's motion, so it may also stretch others.", "The lines are at their harmonic, transverse frequencies. Stability away from Γ wasn't calculated. Intensities are areas, averaged over directions and for a mole of the formula as it's written. A relative one has the largest as 100. Only the main shares of the kinetic energy are given.", "The values leave out spin–orbit coupling."], "caution": "Some of these results are doubtful; see the notes after them.", "structure": {"cell": {"a": 8.171}, "sites": [["Ba", "4a", 0, 0, 0], ["Sr", "4b", 0.5, 0.5, 0.5], ["Ag", "4c", 0.25, 0.25, 0.25], ["Bi", "4d", 0.75, 0.75, 0.75]], "relaxed_in": "r²SCAN+rVV10", "starting_structure": "a calculated one from the Alexandria database"}, "values": {"infrared_active_lines": 3, "strongest_line_cm-1": null}, "ground_state": {"method": "r²SCAN+rVV10", "program": "dft", "energy_above_hull_meV_per_atom": 77, "magnetic_order": "none"}, "notes_on_the_results": {"notes": ["In r²SCAN+rVV10 the gap is only 0.20 eV, under the 0.3 eV that we ask of an infrared spectrum. So the spectrum's numbers are only as calculated, and none but the number of lines counts as a value.", "The Born charges, as means over directions and each element's atoms, are 2.99 for Ba, 2.88 for Sr, −0.59 for Ag and −5.28 for Bi. A flat surface's strongest phonon polariton, at which the permittivity is −1, lies at 108 cm⁻¹.", "The remaining notes are on the crystal's structure and ground state.", "In r²SCAN+rVV10, a gap as narrow as this crystal's is often half the real one, or less."]}, "run_times": {"this_property": ["r²SCAN+rVV10 finite-difference Γ-point phonons with their ground state (4 atoms, 7×7×7 k-mesh): 21 s on 16 vCPUs (Intel Xeon).", "r²SCAN DFPT permittivity and Born charges with their ground state (4 atoms, 7×7×7 k-mesh, 11×11×11 k-mesh for the density and further k-points of its own for the field's response): 2.7 min on 4 vCPUs (AMD EPYC).", "Together these used 16 vCPU-minutes."]}}